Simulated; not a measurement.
{"formula": "InSbSe", "space_group": "Cm", "property": "point defect", "of": {"defect": "Sb vacancy", "site": ["Sb", "2a", 0.6816, 0, 0.5589]}, "method": {"name": "r²SCAN+rVV10 supercell at one k-point, searched from several starting structures in PBEsol, corrected for its size, and set against HSE06's band edges", "program": "VASP 6.6.1, with our DFT code for the band edges and the permittivity, and pydefect 0.10.1 for the correction"}, "notes": ["Charges from +3 to −1 were calculated, in a supercell of 48 atoms whose images lie 10.6 Å apart. There, at one mean-value k-point, away from Γ, VASP relaxed 15 defect structures with PBEsol, and then, with r²SCAN+rVV10, the best at each charge that the defect held. A relaxation stops, often at its first step in the second functional, once it is predicted to gain under 4 meV more in the first or 8 meV in the second, and that gain is counted. One that runs out of steps may have up to 50 meV left. The size correction (after Kumagai and Oba) uses a static permittivity of 8.2 to 11.4 by axis. Of two sites it is on the one that is lowest at a charge of +1, by 0.40 eV in PBEsol. Its other charges were started only there, and on another site its levels may differ.", "The remaining notes are on the crystal's structure and ground state.", "The gap in r²SCAN+rVV10 is typically 20 to 30% too narrow, by our tests."], "caution": "Some of these results are doubtful; see the notes after them.", "structure": {"cell": {"a": 15.952, "b": 4.063, "c": 6.801, "beta": 114.14}, "sites": [["In", "2a", 0, 0, 0], ["In", "2a", 0.4903, 0, 0.4518], ["Sb", "2a", 0.1882, 0, 0.2714], ["Sb", "2a", 0.6816, 0, 0.5589], ["Se", "2a", 0.4206, 0, 0.7426], ["Se", "2a", 0.8943, 0, 0.2162]], "relaxed_in": "r²SCAN+rVV10", "starting_structure": "a calculated one from the Alexandria database"}, "values": {"host_band_gap_eV": 1.51, "stable_charges": [1, 0, -1], "transition_levels": [{"charges": "+1/0", "above_valence_band_eV": 0.11, "below_conduction_band_eV": 1.4}, {"charges": "0/-1", "above_valence_band_eV": 0.95, "below_conduction_band_eV": 0.56}], "formation_energy_with_fermi_level_at_valence_band_top_eV": {"+1": 1.36, "0": 1.48, "-1": 2.43}, "formation_energy_with_fermi_level_in_mid_gap_eV": 1.48, "growth_for_these_energies": {"favours_the_defect": "most", "chemical_potentials_from_elements_at_0_K_eV": {"Sb": 0.0}, "in_equilibrium_with": ["the phases into which the crystal would decompose, in its place", "elemental Sb"]}, "unpaired_electrons": {"+1": 0, "0": 1, "-1": 0}, "capture_of_a_carrier": {"charge_before": -1, "captures": "hole", "zero_phonon_line_eV": 0.95, "relaxation_energy_eV": 0.14, "mean_phonon_energy_meV": 16, "huang_rhys_factor": null, "classical_barrier_to_nonradiative_capture_eV": 1.24, "emission_peak_if_radiative_eV": 0.82, "emission_width_at_300_K_eV": 0.2}}, "ground_state": {"method": "r²SCAN+rVV10", "program": "our DFT code", "energy_above_hull_meV_per_atom": 29, "magnetic_order": "none"}, "notes_on_the_results": {"notes": ["Aligned by the mean electrostatic potential, HSE06's valence-band top lies 0.16 eV below r²SCAN+rVV10's, and its conduction-band bottom 0.15 eV above r²SCAN+rVV10's, whose gap is 1.20 eV with the supercell's settings. These values leave out spin–orbit coupling, which narrows the ground state's gap by 0.05 eV. Unless it is said below, a deep level stays put while those edges move, so its depth changes by that edge's shift.", "At a charge of +1, one Sb atom nearby moves 1.6 Å, to lie between two empty sites, and then has 2 In at 2.87 Å and 2 Sb at 3.04 Å. At a charge of 0, with one unpaired electron and 73% of the atoms' spin on two Sb, one Sb atom nearby moves 1.5 Å, to lie between two empty sites, and then has 2 In at 2.88 Å and 2 Sb at 3.15 to 3.19 Å. At a charge of −1, one Sb atom nearby moves 1.5 Å, to lie between two empty sites, and then has 2 In at 2.88 Å and 2 Sb at 3.17 to 3.31 Å.", "These energies put the crystal 29 meV per atom above its competing phases of other formulas, which is within the functional's error, so it is taken as level with them, which narrows the chemical potentials' range or fixes them.", "At a charge of −1 the defect can capture a hole from the valence-band top, which frees 0.95 eV. The atoms then move, by 7.5 amu^½ Å in mass-weighted distance, and give 0.14 eV to phonons, so the emission peaks at 0.82 eV. Of that relaxation, 0.05 eV is the correction for the cell's size, mostly for the ions' polarisation beyond it. The motion and its forces are only those within the cell. By the forces that set off that motion, the phonons' mean energy is 16 meV, and so the Huang–Rhys factor is 8.2. That makes the band 0.11 eV wide at half its height in the cold, and 0.20 eV at 300 K. The two states' parabolas cross 1.2 eV up, which is the classical barrier to capture without light. Any error in HSE06's gap passes into these energies. Stiff modes rule the phonons' mean energy, and far softer ones the atoms' motion, so that Huang–Rhys factor can't be trusted. In our tests in GaN, this method's emission peaks were 0.15 to 0.9 eV too low.", "The level (+1/0) lies inside r²SCAN's own valence band, and would leave the gap if it moved with that edge to HSE06's. The level (+1/0) lies so near the valence-band top that the charge +1 may not be stable. Only the nearest neighbours are listed, so longer bonds may be left out."], "on_the_method": {"known_error": "This sort of defect wasn't checked systematically, but donors' levels deeper than 0.1 eV were 0.4 eV from measured ones on average, and anion vacancies' 0.6 eV; formation energies were 0.5 eV off for Schottky and Frenkel pairs, nearly all in halides, and a like calculation of neutral oxygen vacancies was 0.8 eV off."}}, "run_times": {"this_property": ["Our DFT code, r²SCAN single point, 2 runs (6 atoms): 10 s (48 k-points) and 21 s (192 k-points) on 4 vCPUs (AMD EPYC).", "Our DFT code, r²SCAN single point with band energies, 3 runs (6 atoms, 48 k-points): from 8 s (bands at 17 k-points) to 13 s (bands at 91 k-points) on 4 vCPUs (AMD EPYC), summing to 30 s.", "Our DFT code, HSE06 single point with band energies (6 atoms, 80 k-points, bands at 6 k-points): 2.9 min on 16 vCPUs (AMD EPYC).", "Our DFT code, r²SCAN single point with band energies (6 atoms, 135 k-points, bands at 4 k-points): 12 s on 4 vCPUs (AMD EPYC).", "Our DFT code, r²SCAN DFPT Γ-point phonons, permittivity and Born charges with their ground state (6 atoms, 80 k-points, 280-point k-mesh for the density and further k-points of its own for the field's response): 49 s on 16 vCPUs (AMD EPYC).", "pydefect, finite-size charge corrections, 15 runs: 2 to 3 s each on 4 vCPUs (AMD EPYC), summing to 38 s.", "Its runs, timed or not, include those on the perfect crystal, and any on an element, but not those behind its hull of competing phases."]}}